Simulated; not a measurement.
{"formula": "BaY6Si3B6O24F2", "space_group": "P3m1", "property": "refractive index and optical absorption", "method": {"name": "r²SCAN by independent particles, moved to HSE06's gap, without excitons, local fields, phonons or spin–orbit coupling", "program": "dft", "known_error": "In our tests on 54 crystals with direct gaps over 1.2 eV, it missed the refractive index measured below the gap by 3% on average, while Abbe numbers were about a quarter too high, and absorption near the edge was often only half the measured."}, "notes": ["The onsets share the error of HSE06's gap. In our tests on 19 crystals other than halides to which it gave over 6 eV, HSE06 missed the measured gap, mostly an edge of absorption, by 0.65 eV on average, and was usually too narrow.", "The remaining notes are on the crystal's structure and ground state.", "The gap in r²SCAN is typically 20 to 30% too narrow, by our tests."], "structure": {"cell": {"a": 10.644, "c": 4.687}, "sites": [["Ba", "1a", 0, 0, -0.0074], ["Y", "3d", 0.2151, 0.7849, 0.0511], ["Y", "3d", 0.7842, 0.2158, 0.0038], ["Si", "3d", 0.4927, 0.5073, 0.6022], ["B", "6e", 0.2505, 0.0002, 0.5223], ["O", "3d", 0.1105, 0.8895, 0.4007], ["O", "3d", 0.4262, 0.5738, 0.8221], ["O", "3d", 0.5694, 0.4306, 0.7713], ["O", "3d", 0.856, 0.144, 0.4076], ["O", "6e", 0.002, 0.263, 0.8243], ["O", "6e", 0.0261, 0.3922, 0.3806], ["F", "1b", "1/3", "2/3", 0.2585], ["F", "1c", "2/3", "1/3", 0.2064]], "relaxed_in": "r²SCAN", "starting_structure": "a calculated one from the Materials Project"}, "values": {"refractive_index_at_long_wavelengths": 1.75, "electronic_permittivity": 3.05, "refractive_index_at_589_nm": 1.76, "refractive_index_at_589_nm_by_polarisation": {"across c": 1.77, "along c": 1.75}, "birefringence_at_long_wavelengths": 0.022, "birefringence_at_589_nm": 0.023, "abbe_number": 71, "onset_of_direct_absorption_at_1_per_μm_eV": 7.23, "onset_above_band_gap_eV": 0.17, "onset_of_direct_absorption_at_10_per_μm_eV": 7.98, "direct_absorption_at_589_nm_per_μm": 0, "efficiency_of_an_ideal_solar_cell_0.5_μm_thick_by_direct_absorption_percent": 0.0}, "ground_state": {"method": "r²SCAN", "program": "dft", "energy_above_hull_meV_per_atom": 0, "magnetic_order": "none"}, "notes_on_the_results": {"notes": ["Every transition is moved up by 1.14 eV, which makes the least direct gap 7.09 eV, as in HSE06. The band gap in HSE06 is 7.06 eV, and without phonons nothing is absorbed between the two.", "The transition across r²SCAN's least direct gap, at Γ, is forbidden or nearly so: its Kane energy 2|p|²/m is under 0.01 eV. The first transition at that point whose mean Kane energy is 1 eV or more lies 1.58 eV higher.", "Some polarisation reaches 1 per μm at 7.20 eV, and at 7.81 eV all of them do, a spread of 0.61 eV. By axis, it is first reached at 7.20 eV across c and 7.81 eV along c.", "Up to 14 eV, the mean ε₂, smoothed, has a peak of 3.9 at 11.4 eV."]}, "run_times": {"this_property": ["HSE06 single point with band energies (42 atoms, 16 k-points, bands at 1 k-point): 55 s on 16 vCPUs (AMD EPYC).", "r²SCAN single point with independent-particle optics, 2 runs (42 atoms, 45 k-points): 1.7 min (1 k-point for the optics, 112 empty bands) and 27 min (149 empty bands) on 4 vCPUs (AMD EPYC).", "Together these used 2.1 vCPU-hours."]}}